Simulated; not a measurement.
{"formula": "CaMg2Ni2", "space_group": "I4/mmm", "property": "orbital make-up of the electronic states", "method": {"name": "r²SCAN, with Löwdin's projections of the states", "program": "our DFT code", "known_error": "In our tests on 61 crystals, our DFT code and VASP agreed within 0.05 eV on a centre and 1 point on a share nine times in ten, but another choice of orbitals often changes a share by 10 to 60% of itself, and typically moves a centre by 0.1 eV, or by 0.3 for an early metal's d and 0.7 for a metal's p."}, "notes": ["Our DFT code projects the states on free atoms' orbitals, made orthogonal by Löwdin's method, and our own script averages over energy, so counts and shares are approximate.", "A shell's centre is the mean energy of the middle 80% of its filled states, over all its element's atoms, and its marks are the means around their 10% and 90% points. Its count includes its share of the bonds, so a formally empty shell has one too.", "Energies are from the Fermi level, and states are counted down to −12 eV. A shell may have gaps between its marks, so its centre is a mean and needn't be a level. Weight in a distant band can pull a mark far out, and the centre too.", "Densities of states are of both spins, and are converged to about 5%, except beside narrow peaks and in dips. Those at the Fermi level are averaged over about 0.1 eV, so beside a steep edge they take in its tail.", "The empty d shell of Ca is projected on for the shares, and not for the counts.", "The d shell of Ca is wide enough to take in part of the neighbours' states, so its weight at the Fermi level can be too high."], "caution": "Some of these results are doubtful; see the notes after them.", "structure": {"cell": {"a": 4.152, "c": 10.962}, "sites": [["Ca", "2a", 0, 0, 0], ["Mg", "4d", 0, 0.5, 0.25], ["Ni", "4e", 0, 0, 0.3979]], "relaxed_in": "r²SCAN", "starting_structure": "a calculated one from the Open Quantum Materials Database"}, "values": {"filled_shells": {"Ni 3d": {"electrons_per_atom": 9.1, "centre_eV": -1.48, "lower_mark_eV": -2.3, "upper_mark_eV": -0.8}}, "states_at_the_fermi_level_per_eV_per_atom": 0.46, "mean_states_per_eV_per_atom_in_ranges_from_the_fermi_level": {"−1.5 to 0 eV": 1.64, "−0.3 to 0 eV": 0.43, "0 to 0.3 eV": 0.48, "0 to 1.5 eV": 0.51}, "shares_at_the_fermi_level_percent": {"Ni 3d": 43, "Ca 3d": 9, "the rest": 49}, "states_at_the_fermi_level_per_eV_per_atom_of_its_element": {"Ca 3d": 0.2, "Ni 3d": 0.49}}, "ground_state": {"method": "r²SCAN", "program": "our DFT code", "energy_above_hull_meV_per_atom": 109, "magnetic_order": "none"}, "notes_on_the_results": {"notes": ["Within 1.5 eV of the Fermi level the density of states, per eV and atom and averaged over about 0.1 eV, is highest (3.98) at −0.95 eV. It stays above half of that from −1.48 to −0.83 eV. Within 1.5 eV of the Fermi level it is lowest (0.41) at −0.20 eV.", "The rest of the states lies in shells that aren't named, such as most elements' outer s, or in no orbital, as between the atoms. At the Fermi level it is so large that the named shells are a poor description. Most metals' empty p shells aren't projected on, so their neighbours' counts and shares take in part of that weight."]}, "run_times": {"this_property": ["Our DFT code, r²SCAN single point with density of states, 2 runs (5 atoms, 9×9×9 k-mesh, 17×17×17 k-mesh for the density of states): 33 to 39 s each on 4 vCPUs (Intel Xeon).", "Of these, the runs added for the analysis of the shells (methods run: r²SCAN) used 2.6 vCPU-minutes.", "Of these, the runs added for the analysis of the Fermi level (methods run: r²SCAN) used 2.2 vCPU-minutes.", "A calculation may also rest on runs that weren't added for it."]}}